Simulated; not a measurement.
{"formula": "NaAlSi3O8", "space_group": "Pc", "property": "effective masses", "method": {"name": "r²SCAN without spin–orbit coupling or phonons, as the bare bands' conductivity masses, averaged over each edge's carriers at 300 K", "program": "The DFT code and BoltzTraP2 26.3.1", "known_error": "We have no test on bands as narrow as its holes', whose masses depend strongly on the functional, and whose real carriers often hop as small polarons, while in our tests the electrons' masses of 12 semiconductors were 8% off HSE06's."}, "notes": ["A carrier's mass is the harmonic mean over directions.", "The distance to the next band is the least at one k-point, among the states within 0.1 eV of the edge.", "The remaining notes are on the crystal's structure and ground state.", "The gap in r²SCAN is typically 20 to 30% too narrow, by our tests."], "values": {"electron_mass_mₑ": 0.51, "electron_masses_by_direction_mₑ": {"normal to the bc plane": 0.5, "along c": 0.51, "along b": 0.52}, "electron_density_of_states_mass_mₑ": 0.5, "effective_density_of_conduction_states_at_300_K_per_cm3": 8.9e+18, "conduction_bottom_at": "Γ", "distance_to_the_next_conduction_band_eV": 2.07, "hole_mass_mₑ": 9.7, "hole_masses_by_direction_mₑ": {"along b": 7.2, "at 9° from the normal to the bc plane": 9.8, "at 9° from c": 14}, "hole_density_of_states_mass_mₑ": 9.3, "effective_density_of_valence_states_at_300_K_per_cm3": 7.1e+20, "valence_top_at": "Γ", "distance_to_the_next_valence_band_eV": 0.0}, "structure": {"cell": {"a": 8.218, "b": 4.804, "c": 11.738, "beta": 132.42}, "sites": [["Na", "2a", 0, 0.2153, 0], ["Al", "2a", 0.1312, 0.3662, 0.3358], ["Si", "2a", 0.458, 0.0915, 0.6537], ["Si", "2a", 0.5194, 0.4187, 0.339], ["Si", "2a", 0.8316, 0.1365, 0.652], ["O", "2a", 0.2232, 0.2145, 0.5064], ["O", "2a", 0.3449, 0.4869, 0.3527], ["O", "2a", 0.4086, 0.1997, 0.1966], ["O", "2a", 0.591, 0.3012, 0.8026], ["O", "2a", 0.6187, 0.0268, 0.6232], ["O", "2a", 0.749, 0.2871, 0.4948], ["O", "2a", 0.9639, 0.3528, 0.7937], ["O", "2a", 0.9796, 0.125, 0.1842]], "relaxed_in": "r²SCAN", "starting_structure": "a calculated one from the Alexandria database"}, "ground_state": {"method": "r²SCAN", "program": "dft", "energy_above_hull_meV_per_atom": 0, "magnetic_order": "none"}, "run_times": {"this_property": ["r²SCAN single point with band energies, 5 runs (26 atoms, 32 k-points): from 15 s (bands at 52 k-points) to 69 s (bands at 320 k-points) on 16 vCPUs (Intel Xeon), summing to 3.4 min.", "r²SCAN single point with band energies (26 atoms, 32 k-points, bands at 1 k-point): 19 s on 4 vCPUs (Intel Xeon).", "BoltzTraP2, band interpolation and Boltzmann transport (26 atoms, 7 bands, 448 irreducible k-points): 6 s on 4 vCPUs (AMD EPYC).", "Together these used 57 vCPU-minutes."]}}